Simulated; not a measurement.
{"property": "core-level binding energies and their shifts (XPS)", "surface": "bare Cu(111)", "species": "TaF5 (tantalum pentafluoride), adsorbed whole. Its Ta is bonded to 1 Cu of the surface.", "structure_from": "r²SCAN+rVV10 in our DFT code relaxed it, after a search with a learned potential. It's the lowest structure found in which the adsorbate stays whole, and its reactions, which may lead lower, weren't searched for. In that functional it lies at -0.65 eV from the clean slab and the free adsorbate.", "series": ["Core levels after adsorption of compounds of Ta on bare Cu(111), changing the ligands", "Core levels after adsorption of the compounds MF5 on bare Cu(111), changing the central atom M", "Core levels after adsorption of TaF5 on the close-packed faces of bare metals, changing the metal", "Core levels after adsorption of TaF5 on the metals, nitrides and oxides that meet in selective deposition, changing the surface"], "slab": "The slab was cut from the bulk crystal, with 4 atomic layers. The lowest 2 are held at the bulk's places. Here its cell has 64 Cu, Ta and 5 F in all, on 0.88 nm², which makes 1.14 of the added species per nm².", "definition": "A binding energy is the energy that takes one electron out of that atom's core shell, with the other electrons relaxed and the nuclei held, as in the main line of an X-ray photoelectron spectrum (XPS). It counts from the Fermi level. For a shift from a gas, the clean face's work function is added. A shift is this line less the other, so that a positive one is a higher binding energy. Its initial-state part is the change in the depth of the shell's Kohn–Sham level without a hole, and its final-state part is the rest, which is negative where the hole is better screened. Satellites, multiplets and vibrations are left out.", "method": "Plane-wave PAW DFT in VASP 6.6.1, in r²SCAN, RPBE and PBEsol, all on that one structure, with a cutoff of 450 eV, real-space projectors, Gaussian smearing of 0.15 eV, a shifted 4×4 mesh, and the Coulomb kernel cut off across the vacuum. The PAW files are Cu, Ta_pv and F. Each energy is the difference of two self-consistent total energies, with and without the hole (ΔSCF). The hole is spherical and has no spin, and the rest of the core is frozen. The runs have no spin. The electron goes to the Fermi level. Our own classical correction, for a charge and its mirror image with the calculated dipole, takes out the repulsion of the hole's periodic images. Charges are Bader's, from critic2, and count the hole's own. They're only a rough guide to a shift, since a hole makes its atom's basin swell, and the border between two atoms of one element moves easily. So a species' gain of Bader electrons overstates what the hole draws from the slab, most of all where its atom is bonded to the surface. A bond here is a distance within about 0.4 Å of the sum of two covalent radii.", "scale": "The calculation gives only differences, so each functional is made to match one measured line of each element, which no shift depends on: Ta 4f7/2 at 21.6 eV from the Fermi level in tantalum (as given by the X-Ray Data Booklet); F 1s at 694.31 eV in HF gas (as given by Beach, 1985); Cu 2p3/2 at 932.7 eV from the Fermi level in copper (as given by the X-Ray Data Booklet).", "known_errors": "Our lab check was on faces of metals, clean and with atoms or small molecules. r²SCAN missed 19 measured shifts of the substrate's own top atoms by 0.07 eV on average, or 20% of their mean size (RPBE by 0.06 eV and PBEsol by 0.06 eV), and by 0.1 at most, and had the right sign in 15 of the 15 of 0.2 eV or more. It missed 34 binding energies by 0.20 eV on average, or 0.05% (RPBE by 0.26 eV and PBEsol by 0.27 eV), and by 0.7 at most. In a change of those from one species or surface to another it missed by 0.29 eV, or 23% of the changes' mean size. That met our own marks. It had no case like this one, with such a species on this sort of substrate, so these values' errors may be larger. A transition metal's own line in a compound is less sure: r²SCAN missed 6 measured shifts of Ti, Cr, Fe and Co between gases by 0.45 eV on average, or 18% (HSE06 by 0.30 eV). The scale of Ta is set in a metallic crystal, and carries over to other materials less well. On such scales r²SCAN's binding energies of gases were off from measurements by -0.1 to +0.1 eV for Sn, -1.2 to -0.3 eV for Ti, -1.1 to -0.3 eV for Cr, +0.3 to +0.4 eV for Fe and +0.2 to +0.9 eV for Co (at most 0.3%), and no other element was tested. A distance between such a line and another element's has that error too, and shifts between like compounds should be surer. On the molecules by which we chose the PAW files, r²SCAN's shifts differed on average from those of all-electron PySCF, whose whole core relaxes, by 0.19 eV for Ta (6%; 3 molecules; 0.07 eV in the final-state part alone), 0.03 eV for F (3%; 8 molecules; 0.01 eV in the final-state part alone) and 0.09 eV for Cu (16%; 3 molecules; 0.10 eV in the final-state part alone). In tests on Al, Cu or Ru, a line moved by 0.02 eV on average and 0.07 at most with the holes twice as far apart, at the same coverage (6 holes, in PBEsol); by 0.01 eV on average and 0.02 at most with a finer k-mesh (6 holes, in PBEsol); by 0.04 eV on average and 0.14 at most with a cutoff of 600 eV and exact projectors (6 holes, in r²SCAN). At the top of a tall species the holes' distance moved one by 0.11 eV. No thicker slab of a metal was tested. No shift of a surface species from a free molecule was checked against measurements, and such a one also has the error of the face's vacuum level. The lines are for this coverage, and include the field of the species in the other cells. In three PBEsol tests outside metals, a quarter of the coverage moved a line by 0.14 to 0.37 eV, or 14 to 27% of the species' change to the vacuum level. A line also depends on its structure: bonds 0.02 Å shorter moved one molecule's Hf 4f by 0.22 eV.", "substrate": {"about": "Its own lines are of a hole in a supercell of 64 atoms of the bulk crystal, at the slab's calculated lattice. The scales' crystals have lattices of their own, so even a pure metal's line can differ a little from the one that sets its scale.", "binding_energy_eV": {"Cu 2p3/2": {"r²SCAN": 932.8, "RPBE": 932.81, "PBEsol": 932.81}}, "clean_face's_work_function_eV": {"r²SCAN": 4.85, "RPBE": 4.61, "PBEsol": 4.92}, "work_function_with_the_species_in_r²SCAN_eV": 5.33}, "lines": [{"line": "Ta 4f7/2", "atom": "Ta1", "which_is": "Ta in TaF5, bonded to 5 F, and to Cu of the surface", "atoms_like_it_with_itself": 1, "bond_lengths_ang": {"F": [1.84, 1.88, 1.9, 1.9, 1.91], "surface Cu": [2.95]}, "height_over_the_clean_face's_outermost_heavy_atom_ang": 2.8, "binding_energy_eV": {"r²SCAN": 26.85, "RPBE": 26.45, "PBEsol": 26.33}, "shifts": [{"from": "free TaF5's Ta bonded to 5 F", "eV": {"r²SCAN": -4.28, "RPBE": -4.27, "PBEsol": -4.08}, "initial-state_part_in_r²SCAN_eV": -0.41, "final-state_part_in_r²SCAN_eV": -3.87}], "in_r²SCAN": {"bader_charge_without_and_with_the_hole_e": [3.0, 2.65], "species'_gain_of_bader_electrons_with_the_hole": 1.05, "correction_for_the_hole's_images_already_included_eV": 0.0}}, {"line": "F 1s", "atom": "F2", "which_is": "F in TaF5, bonded to Ta", "atoms_like_it_with_itself": 4, "bond_lengths_ang": {"Ta": [1.88]}, "height_over_the_clean_face's_outermost_heavy_atom_ang": 2.7, "binding_energy_eV": {"r²SCAN": 684.82, "RPBE": 684.77, "PBEsol": 684.77}, "shifts": [{"from": "free TaF5's F bonded to Ta (the mean of 5 such atoms, at 693.10 eV in r²SCAN, which lie from 692.56 to 693.46)", "eV": {"r²SCAN": -3.43, "RPBE": -3.5, "PBEsol": -3.39}, "initial-state_part_in_r²SCAN_eV": -0.66, "final-state_part_in_r²SCAN_eV": -2.77}], "in_r²SCAN": {"bader_charge_without_and_with_the_hole_e": [-0.66, 0.0], "species'_gain_of_bader_electrons_with_the_hole": 0.57, "correction_for_the_hole's_images_already_included_eV": -0.04}}, {"line": "F 1s", "atom": "F3", "which_is": "F in TaF5, bonded to Ta", "atoms_like_it_with_itself": 1, "bond_lengths_ang": {"Ta": [1.84]}, "height_over_the_clean_face's_outermost_heavy_atom_ang": 4.6, "doubt": "The hole draws much of an electron from the slab, although it lies over 4 Å above the surface. That state may be weak in a spectrum, whose main line would then lie higher.", "binding_energy_eV": {"r²SCAN": 685.66, "RPBE": 685.61, "PBEsol": 685.6}, "shifts": [{"from": "free TaF5's F bonded to Ta (the mean of 5 such atoms, at 693.10 eV in r²SCAN, which lie from 692.56 to 693.46)", "eV": {"r²SCAN": -2.58, "RPBE": -2.66, "PBEsol": -2.56}, "initial-state_part_in_r²SCAN_eV": -0.15, "final-state_part_in_r²SCAN_eV": -2.43}], "in_r²SCAN": {"bader_charge_without_and_with_the_hole_e": [-0.59, 0.03], "species'_gain_of_bader_electrons_with_the_hole": 0.79, "correction_for_the_hole's_images_already_included_eV": -0.22}}, {"line": "Cu 2p3/2", "atom": "Cu4", "which_is": "surface Cu bonded to 9 Cu, and to Ta of the species", "atoms_like_it_with_itself": 1, "bond_lengths_ang": {"Cu": "2.47 to 2.53", "species Ta": [2.95]}, "height_over_the_clean_face's_outermost_heavy_atom_ang": 0.0, "binding_energy_eV": {"r²SCAN": 932.79, "RPBE": 932.78, "PBEsol": 932.77}, "shifts": [{"from": "the substrate's own line", "eV": {"r²SCAN": -0.02, "RPBE": -0.03, "PBEsol": -0.04}, "initial-state_part_in_r²SCAN_eV": -0.01, "final-state_part_in_r²SCAN_eV": -0.01}], "in_r²SCAN": {"bader_charge_without_and_with_the_hole_e": [-0.18, 0.29], "correction_for_the_hole's_images_already_included_eV": 0.0}}], "agreement_of_the_functionals": {"shifts_whose_sign_they_agree_on": 3, "shifts_whose_sign_they_disagree_on": 0, "other_shifts_within_0.1_eV_of_zero_in_one_or_more": 1, "their_mean_span": "0.11 eV, or 4% of the shifts' mean size"}, "clean_face's_top_atoms'_binding_energies_in_r²SCAN_eV": ["Cu bonded to 9 Cu, 0.0 Å deep: 932.48", "Cu bonded to 12 Cu, 2.0 Å deep: 932.77"], "structure": {"about": "In Å, with z along the outward normal. The atoms with lines are numbered, and the rest of the species and the slab's nearest atoms follow.", "cell_ang": [[10.07, 0.0, 0.0], [-5.035, 8.721, 0.0], [0.0, 0.0, 21.0]], "atoms": ["Ta1 0.00 0.00 0.00", "F2 0.93 -1.63 -0.05", "F3 -0.05 0.12 1.84", "Cu4 0.50 -0.85 -2.78", "F -1.65 -0.91 -0.19", "F 1.62 0.96 -0.21", "F -0.93 1.63 -0.33", "Cu -0.75 1.32 -2.74", "Cu -0.75 -0.13 -4.79", "Cu 0.52 -2.32 -4.79", "Cu 1.78 -0.14 -4.79", "Cu -2.00 -0.86 -2.72", "Cu 1.77 1.31 -2.72", "Cu 1.76 -3.04 -2.76", "Cu 3.03 -0.87 -2.77", "Cu -0.75 -3.05 -2.77", "Cu 3.02 -5.21 -2.78", "Cu 0.51 3.52 -2.77", "Cu 1.75 -7.40 -2.77", "Cu 0.52 2.04 -4.78", "Cu -2.00 -2.31 -4.78", "Cu 3.03 -2.32 -4.79"]}, "run_times": ["the ground state of a slab in VASP, in PBEsol and then RPBE and then r²SCAN (70 atoms): 2,609 s on 16 vCPUs (AMD EPYC).", "a core hole of a slab in VASP, in PBEsol and then RPBE and then r²SCAN, 4 runs (70 atoms): 2,658 to 3,433 s each on 16 vCPUs (AMD EPYC)."]}